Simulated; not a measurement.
{"formula": "Cu(H3PO4)2(H2PO4)2", "space_group": "P-1", "property": "electric field gradients and quadrupole couplings", "method": {"name": "r²SCAN+U+rVV10 (U = 3 eV on Cu)", "program": "dft", "known_error": "In our tests on 74 crystals, none a known magnet or with a U, 83 quadrupole couplings lay typically 10% from the measured ones, but small ones can be far off, and in four salts with nearly degenerate d orbitals Fe's Mössbauer splittings were mostly 1.6 to 3 times too large."}, "notes": ["The gradients are for atoms at rest. Vzz is the tensor's principal value of largest size. A coupling is the size of eQVzz/h, for the isotope's tabulated quadrupole moment Q (Stone, IAEA, INDC(NDS)-0833, 2021). A site's number counts its element's sites in the structure's order.", "The gradients are those of the magnetic state, whose order, uneven filling of the orbitals or slight distortion can give a site a gradient or an asymmetry that the structure's symmetry forbids. Where it makes a site's atoms differ, the largest is given. An NQR line leaves out the hyperfine field of that order, which would split it.", "Our tests had no ²H. Where water or a CH₃, NH₃ or NH₄ group turns, a measured coupling is an average, and can be far smaller.", "The remaining notes are on the crystal's structure and ground state.", "In our tests on ten oxides and oxychlorides of divalent Cu, the gap in r²SCAN with a U missed measured ones by 0.4 eV on average, and was from 1.0 too narrow to 0.4 too wide.", "r²SCAN+U+rVV10 can choose the wrong magnetic order, or give one to a crystal that really has none."], "caution": "Some of these results are doubtful; see the notes after them.", "values": {"sites": {"Cu": {"Vzz_1e21_V_per_m2": -17.9, "asymmetry": 0.12, "Vzz_axis": "at 89° to its shortest bond (to O)", "isotope": "63Cu", "quadrupole_coupling_size_MHz": 95.0, "highest_NQR_line_MHz": 47.6}, "H1": {"Vzz_1e21_V_per_m2": 2.56, "asymmetry": 0.15, "isotope": "2H", "quadrupole_coupling_size_MHz": 0.177, "highest_NQR_line_MHz": 0.139}, "H2": {"Vzz_1e21_V_per_m2": 3.15, "asymmetry": 0.11, "isotope": "2H", "quadrupole_coupling_size_MHz": 0.217, "highest_NQR_line_MHz": 0.169}, "H3": {"Vzz_1e21_V_per_m2": 2.78, "asymmetry": 0.14, "isotope": "2H", "quadrupole_coupling_size_MHz": 0.192, "highest_NQR_line_MHz": 0.151}, "H4": {"Vzz_1e21_V_per_m2": 2.72, "asymmetry": 0.12, "isotope": "2H", "quadrupole_coupling_size_MHz": 0.188, "highest_NQR_line_MHz": 0.146}, "H5": {"Vzz_1e21_V_per_m2": 3.5, "asymmetry": 0.1, "isotope": "2H", "quadrupole_coupling_size_MHz": 0.242, "highest_NQR_line_MHz": 0.187}, "P1": {"Vzz_1e21_V_per_m2": -1.9, "asymmetry": 0.78}, "P2": {"Vzz_1e21_V_per_m2": -2.05, "asymmetry": 0.05}, "O1": {"Vzz_1e21_V_per_m2": 12.0, "asymmetry": 0.87, "isotope": "17O", "quadrupole_coupling_size_MHz": 7.44, "highest_NQR_line_MHz": 2.01}, "O2": {"Vzz_1e21_V_per_m2": 13.1, "asymmetry": 0.69, "isotope": "17O", "quadrupole_coupling_size_MHz": 8.11, "highest_NQR_line_MHz": 2.26}, "O3": {"Vzz_1e21_V_per_m2": 8.63, "asymmetry": 0.03, "isotope": "17O", "quadrupole_coupling_size_MHz": 5.34, "highest_NQR_line_MHz": 1.6}, "O4": {"Vzz_1e21_V_per_m2": 9.09, "asymmetry": 0.59, "isotope": "17O", "quadrupole_coupling_size_MHz": 5.63, "highest_NQR_line_MHz": 1.59}, "O5": {"Vzz_1e21_V_per_m2": 12.1, "asymmetry": 0.78, "isotope": "17O", "quadrupole_coupling_size_MHz": 7.51, "highest_NQR_line_MHz": 2.06}, "O6": {"Vzz_1e21_V_per_m2": 9.61, "asymmetry": 0.62, "isotope": "17O", "quadrupole_coupling_size_MHz": 5.95, "highest_NQR_line_MHz": 1.68}, "O7": {"Vzz_1e21_V_per_m2": 12.1, "asymmetry": 0.77, "isotope": "17O", "quadrupole_coupling_size_MHz": 7.47, "highest_NQR_line_MHz": 2.05}, "O8": {"Vzz_1e21_V_per_m2": 13.0, "asymmetry": 0.72, "isotope": "17O", "quadrupole_coupling_size_MHz": 8.05, "highest_NQR_line_MHz": 2.23}}}, "structure": {"cell": {"a": 5.186, "b": 7.354, "c": 7.888, "alpha": 106.53, "beta": 97.56, "gamma": 93.5}, "sites": [["Cu", "1a", 0, 0, 0], ["H", "2i", 0.0046, 0.4147, 0.2166], ["H", "2i", 0.0949, 0.1072, 0.433], ["H", "2i", 0.328, 0.2825, 0.9272], ["H", "2i", 0.407, 0.9659, 0.2967], ["H", "2i", 0.4274, 0.4628, 0.3437], ["P", "2i", 0.0421, 0.2812, 0.7006], ["P", "2i", 0.4239, 0.8023, 0.7893], ["O", "2i", 0.116, 0.5408, 0.2656], ["O", "2i", 0.1039, 0.2419, 0.5061], ["O", "2i", 0.1077, 0.889, 0.2748], ["O", "2i", 0.1673, 0.7904, 0.862], ["O", "2i", 0.3041, 0.3476, 0.8318], ["O", "2i", 0.333, 0.1655, 0.0703], ["O", "2i", 0.4196, 0.9613, 0.6941], ["O", "2i", 0.4208, 0.608, 0.643]], "relaxed_in": "r²SCAN+U+rVV10 (U = 3 eV on Cu)", "starting_structure": "a guess, made by putting other elements into another crystal's structure, and relaxing or resizing it with learned potentials"}, "ground_state": {"method": "r²SCAN+U+rVV10", "program": "dft", "energy_above_hull_meV_per_atom": 0, "magnetic_order": "antiferromagnetic"}, "notes_on_the_results": {"notes": ["By Löwdin's projections, Cu's d orbitals hold 9.21 electrons, and dxy + dx²−y² − (dxz + dyz)/2 − dz² is −0.72, with z along the axis of Vzz. These counts move charge from anions to cations, so they compare only between sites with like neighbours, and to about 0.03 electron. A positive imbalance makes Vzz more positive, but uneven p orbitals, which aren't counted, often outweigh it.", "Where the asymmetry is near 1, Vzz's sign and axis say little.", "The remaining notes are on the crystal's structure and ground state.", "The electrons with a U may settle in several states, and this is the lowest that a search found in this cell."]}, "run_times": {"this_property": ["r²SCAN+U+rVV10 single point with electric field gradients (62 atoms, 72 k-points, spin-polarised): 4.6 min on 16 vCPUs (Intel Xeon).", "r²SCAN+U+rVV10 single point (62 atoms, 72 k-points, spin-polarised): 3.2 min on 16 vCPUs (Intel Xeon).", "Together these used 2.1 vCPU-hours."]}}